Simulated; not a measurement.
{"formula": "MnNb2O6", "space_group": "Pbcn", "property": "electronic permittivity and Born charges", "method": {"name": "HSE06 perturbation theory, with the ions held, on the structure from r²SCAN+U (U = 1.7 eV on Mn), in its magnetic order and averaged over that order's domains", "program": "dft", "known_error": "In our tests of HSE06 on 15 magnetic insulators, beside four in which it gave no value or didn't finish, the electronic permittivity was typically 6% from the measured one, and no crystal's mean error was much over 10%, except in two compounds of Eu, whose values were 20 and 51% too high."}, "notes": ["The indices and the reflectance, at normal incidence, hold well below the gap and above the vibrations, and the polarisability is by Clausius and Mossotti's relation. A single permittivity is a mean over directions, and the single index and the reflectance follow from the mean electronic permittivity. The principal indices are listed lowest first, and the birefringence is their spread.", "Tensors have x along a and y in the plane of a and b, and a Born tensor is that of the atom at its site's listed position, with a row for each direction of the field. An element's sites are numbered in the structure's order.", "The structure's stability wasn't tested in HSE06.", "The remaining notes are on the crystal's structure and ground state.", "In our tests on oxides of divalent Mn or Ni, the gap in r²SCAN with a U was mostly too narrow, by up to 1.8 eV.", "r²SCAN+U can choose the wrong magnetic order, or give one to a crystal that really has none."], "values": {"electronic_permittivity": 4.83, "refractive_index": 2.2, "principal_refractive_indices": [2.145, 2.191, 2.255], "birefringence": 0.109, "reflectance_below_the_gap": 0.14, "electronic_polarisability_Å3_per_formula_unit": 14.2, "electronic_permittivity_tensor": [[4.8, 0, 0], [0, 4.6, 0], [0, 0, 5.08]], "born_charges_e": [{"site": "Mn", "mean": 2.87, "tensor": [[3.44, 0, -0.03], [0, 2.59, 0], [0.08, 0, 2.58]]}, {"site": "Nb", "mean": 6.08, "tensor": [[5.46, -0.03, -0.32], [-0.8, 5.77, -0.6], [-0.26, 0.6, 7.0]]}, {"site": "O1", "mean": -2.25, "tensor": [[-2.54, -1.22, 0.85], [-1.18, -2.36, 0.62], [0.81, 0.44, -1.85]]}, {"site": "O2", "mean": -2.56, "tensor": [[-1.84, -0.33, -0.58], [-0.25, -2.4, 1.05], [-0.76, 1.09, -3.43]]}, {"site": "O3", "mean": -2.7, "tensor": [[-2.8, 1.2, -1.32], [1.31, -2.31, 0.29], [-1.37, 0.18, -3.0]]}]}, "structure": {"cell": {"a": 14.459, "b": 5.786, "c": 5.08}, "sites": [["Mn", "4c", 0, 0.1776, 0.25], ["Nb", "8d", 0.1621, 0.3181, 0.7584], ["O", "8d", 0.0817, 0.117, 0.9047], ["O", "8d", 0.0987, 0.4005, 0.4397], ["O", "8d", 0.2444, 0.3723, 0.0866]], "relaxed_in": "r²SCAN+U (U = 1.7 eV on Mn)", "starting_structure": "a measured one from the Crystallography Open Database"}, "ground_state": {"method": "r²SCAN+U", "program": "dft", "energy_above_hull_meV_per_atom": 0, "magnetic_order": "antiferromagnetic"}, "run_times": {"this_property": ["HSE06 single point (72 atoms, 6 k-points, spin-polarised): 71 s on 16 vCPUs (AMD EPYC).", "HSE06 DFPT permittivity and Born charges with their ground state (72 atoms, 6 k-points, spin-polarised): 2.1 h on 32 vCPUs (AMD EPYC).", "Together these used 67 vCPU-hours."]}}